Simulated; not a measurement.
{"formula": "Sc3ZrCu2", "space_group": "P4mm", "property": "plasma frequency and Fermi velocity", "method": {"name": "r²SCAN", "program": "The DFT code and BoltzTraP2 26.3.1", "known_error": "In our tests on 28 metals, its plasma frequencies missed the measured ones by 13% in the median and were mostly too high, most of all in the magnets Fe and FeSn, at 1.7 and 2.6 times the measured."}, "notes": ["BoltzTraP2 interpolated the bands from 168 irreducible k-points. The sums over the Fermi surface are at 300 K, without spin–orbit coupling. The plasma frequency is Drude's, unscreened. All electrons are taken to have one mean free path λ, which isn't calculated. Correlations that make electrons heavier are left out.", "These are the figures of the magnetic order that is given, and can change much with that order.", "The remaining notes are on the crystal's structure and ground state.", "r²SCAN can give a metal moments that are too large, or that the real one lacks, and can choose the wrong order."], "caution": "The crystal's structure or ground state is in some doubt; see the notes after the results.", "structure": {"cell": {"a": 3.222, "c": 11.267}, "sites": [["Sc", "1a", 0, 0, 0], ["Sc", "1a", 0, 0, 0.2916], ["Sc", "1b", 0.5, 0.5, 0.5014], ["Zr", "1b", 0.5, 0.5, 0.7996], ["Cu", "1a", 0, 0, 0.6449], ["Cu", "1b", 0.5, 0.5, 0.1489]], "relaxed_in": "r²SCAN", "starting_structure": "a calculated one from the Open Quantum Materials Database"}, "values": {"plasma_frequency_eV": 2.85, "rms_fermi_velocity_1e5_m_per_s": 2.46, "resistivity_times_mean_free_path_1e-16_ohm_m2": 17.0, "lowest_plasma_frequency_eV": 2.02, "highest_plasma_frequency_eV": 3.19, "resistivity_times_mean_free_path_along_best_axis_1e-16_ohm_m2": 14.2, "resistivity_times_mean_free_path_along_worst_axis_1e-16_ohm_m2": 28.0, "spin_polarisation_of_current_percent": 8}, "ground_state": {"method": "r²SCAN", "program": "dft", "energy_above_hull_meV_per_atom": 79, "magnetic_order": "ferromagnetic"}, "notes_on_the_results": {"notes": ["The plasma frequency is 3.19 eV in the ab plane and 2.02 along c, with a root mean square of 2.85.", "The resistivity times λ is 14.2 × 10⁻¹⁶ Ω m² in the ab plane and 28.0 along c, with a harmonic mean of 17.0.", "The mean plasma frequency is 2.10 eV for the majority spin and 1.93 eV for the minority spin, which add in squares. In these sums the two spins have 0.66 and 0.34 states per eV and atom, with root-mean-square velocities of 2.23 and 2.86 × 10⁵ m/s. With one relaxation time, the current's spin polarisation is 8%, in favour of the majority spin.", "The remaining notes are on the crystal's structure and ground state.", "Another structure of this formula, one from Alexandria in space group P4/mmm, lies 49 meV per atom below the crystal."]}, "run_times": {"this_property": ["r²SCAN single point with band energies, 3 runs (6 atoms, 1,024 k-points, spin-polarised): from 29 s (bands at 72 k-points) to 41 s (bands at 168 k-points) on 16 vCPUs (Intel Xeon), summing to 1.7 min.", "BoltzTraP2, band interpolation and Boltzmann transport, 2 runs (6 atoms, 13 bands): 5 s (72 irreducible k-points) and 6 s (168 irreducible k-points) on 4 vCPUs (AMD EPYC).", "Together these used 28 vCPU-minutes."]}}